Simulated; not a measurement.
{"formula": "La3Fe", "space_group": "Pnma", "property": "relaxed structure and formation energy", "method": {"name": "r²SCAN", "program": "dft", "known_error": "On magnetic metals in our tests, it missed measured formation enthalpies by 0.08 eV per atom and volumes by 2% on average. Its competing phases and elements may have used any of our builds. Put on one zero, their energies agreed within 0.13 meV per atom in nine of ten, but about one magnetic run in fifty ended in another state."}, "notes": ["A learned potential took the relaxation's first steps, and DFT finished it. No distortion of lower symmetry was looked for, except any that an order of spins or orbitals brings, so the crystal may be unstable against one.", "The hull is built from a list of measured and predicted phases of these elements, in the same method. Most of those were relaxed by a learned potential and then loosely by DFT, which in a few left the potential's cell as it was.", "In our tests the cohesive energies of 22 transition metals missed by 0.4 eV per atom on average, and a compound carries its elements' errors in proportion.", "The states at the Fermi level are averaged over about 0.1 eV.", "A label such as La1 counts that element's sites, in the structure's order.", "Our list of phases has no other structure of this formula, so none was compared.", "r²SCAN puts the magnetic metals Cr, Fe and Co too low in energy beside many of their compounds, so one that has been made can seem unstable, most of all where that element is among its competing phases. In our tests, the formation energies of CoSb, Co₂P, Zr₂Co, HfCo₂, FeGe, FeSi and Cr₃Si lay about 0.1 to 0.2 eV per atom above measured ones, but those of Pt's alloys with Cr or Fe (CrPt₃, FePt, FePt₃ and Fe₃Pt) lay about as far below.", "r²SCAN can give a metal moments that are too large, or that the real one lacks, and can choose the wrong order."], "values": {"formation_energy_eV_per_atom": 0.146, "energy_above_hull_meV_per_atom": 146, "cohesive_energy_eV_per_atom": 3.97, "band_gap_eV": 0.0, "states_at_fermi_level_per_eV_per_atom": 0.84, "unenhanced_sommerfeld_coefficient_mJ_per_K2_per_mol_of_atoms": 1.98, "density_g_per_cm3": 6.37, "volume_Å3_per_atom": 30.8, "magnetic_order": "antiferromagnetic", "kind_of_order_is_decided_in_this_method": true, "net_moment_μB_per_formula_unit": 0.0, "dimensions_of_bonding": 3, "is_polar": false, "nearest_neighbours_Å": {"La–Fe": 2.36}, "neighbours": {"La1": "2 Fe at 2.36 and 3.21 Å (144° apart) and 6 La (2 at 3.59, 2 at 3.69 and 2 at 3.83 Å)", "La2": "3 Fe (1 at 2.93, 1 at 3.22 and 1 at 3.33 Å) and 9 La at 3.49 to 3.91 Å", "Fe": "8 La (1 at 2.36 and 7 at 2.93 to 3.33 Å)"}, "lowest_mixture_of_other_formulas": [{"formula": "La", "share_of_atoms": 0.75}, {"formula": "Fe", "share_of_atoms": 0.25}], "energy_above_that_mixture_meV_per_atom": 146}, "structure": {"cell": {"a": 7.296, "b": 9.726, "c": 6.945}, "sites": [["La", "4c", 0.0819, 0.25, 0.1191], ["La", "8d", 0.1603, 0.0633, 0.6642], ["Fe", "4c", 0.374, 0.25, 0.9736]], "relaxed_in": "r²SCAN", "before_relaxation": {"source": "a guess, made by putting other elements into another crystal's structure, and relaxing or resizing it with learned potentials", "space_group": "Pnma", "cell": {"a": 7.111, "b": 9.699, "c": 7.02}, "sites": [["La", "4c", 0.0772, 0.25, 0.1037], ["La", "8d", 0.1439, 0.0601, 0.6675], ["Fe", "4c", 0.3711, 0.25, 0.9702]]}}, "notes_on_the_results": {"notes": ["The formation energy is relative to double hcp La and ferromagnetic bcc Fe."]}, "run_times": {"relaxation_and_ground_state": ["The learned potential PET-OMat, first guess at the structure, which DFT may not use (16 atoms): 11 s on 4 vCPUs (AMD EPYC).", "r²SCAN single point, 2 runs (16 atoms): 41 s (96 k-points, light settings) and 1.8 min (24 k-points, spin-polarised) on 4 vCPUs (Intel Xeon).", "r²SCAN single point, 26 runs (spin-polarised): from 25 s (32 atoms, 50 k-points, light settings) to 2.8 min (32 atoms, 48 k-points, light settings) on 16 vCPUs, summing to 33 min.", "r²SCAN relaxation, 4 runs (16 atoms, 90 k-points): from 36 s (7 steps) to 3.8 min (spin-polarised, 8 steps) on 16 vCPUs, summing to 7.5 min.", "r²SCAN single point with band energies (16 atoms, 200 k-points, bands at 165 k-points, spin-polarised): 3.2 min on 16 vCPUs (Intel Xeon).", "Together these used 12 vCPU-hours."]}}